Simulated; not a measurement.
{"material": "amorphous Al₂Be₂O₅ on GaN", "family": "amorphous insulators on GaN and silicon carbide", "design": {"channel": "GaN", "host": "Al", "guest": "Be", "share": 0.5, "nitrogen": 0}, "what": "one periodic stack of amorphous Al₂Be₂O₅ and GaN(0001), with two interfaces", "formula": "Al32Be32Ga120H18N120O89", "method": "Quenched from the melt with the learned potential PET-MAD, and partly relaxed in r²SCAN with the channel's inner planes held. The barriers use this stack's line-up, HSE06 edges for the channel, and dielectric-dependent PBE0 edges for the vibrating glass. The channel is two mirrored halves, whose backs are capped with hydrogen and face each other across a gap.", "check_against_measurements": {"summary": "Barriers for holes were compared with 18 photoemission values from three groups, mostly of simple oxides on GaN. A change of insulator within one group's values was 0.63 eV off, against 1.03 eV for predicting no change, but among the metal oxides alone it was hardly better than predicting no change. Barriers for electrons failed the same check (1.6 eV off, no better than no change), and oxynitrides, the interface's own dipole and the other properties are unchecked.", "properties": {"barrier for holes": {"bar": "missed, with an error in a change of 0.63 eV, where 0.5 was allowed and predicting no change gives 1.03", "least_change_taken_as_resolved": "0.65 eV"}}, "failed": {"barrier for electrons": "an error in a change of 1.63 eV, against a bar of 0.50 and 1.60 for predicting no change"}}, "known_limit": "Against 12 measured cases on GaN and SiC, ten of this method's conduction edges were within about 0.8 eV, as often high as low. MgO's was about 3 eV too low, and that of an oxide of Al and Ti 1.5 eV too high. So a change in the barrier for electrons between insulators was no better than predicting none.", "caveats": ["By our own rule, a cell is partly crystallised if its cations' strongest Bragg peak is over half a perfect crystal's. Glassy ones have 0.15 to 0.4 of it, and some lie between.", "The hybrid's gaps of these glasses can miss those of real films by about 2 eV either way. Silica's is 9.9 eV against a measured 8.9 (Afanas'ev and Stesmans, 2000), and MgO's barriers on GaN are 2.3 eV for holes and 0.1 for electrons, against a measured 1.2 and 2.8 (Supardan and colleagues, 2019)."], "against_photoemission": "This very pair wasn't compared. In the check's Al₂O₃ on GaN, the insulator's conduction edge over the channel's valence edge is 0.13 eV above the median of 3 series of measurements (whose values span 0.8 eV), and the barrier for holes is within 0.1 eV of the median of 2 series of measurements (whose values span 0.8 eV). In the check's Al₀.₆₄Ti₀.₃₆O₁.₆₈ on GaN, the insulator's conduction edge over the channel's valence edge is 1.55 eV above one group's measured value, and the barrier for holes is 0.66 eV above one group's measured value. This design may miss by another amount.", "quench_ps": 14.1, "partly_crystallised": false, "strongest_bragg_peak_of_the_cations": 0.151, "barriers_ev": {"electrons": 2.994, "holes": 1.519}, "r2scan_gap_at_one_k_point_ev": 1.963, "largest_force_left_ev_angstrom": 0.12, "structure_from_learned_potential": {"lattice_angstrom": [[9.567, 5.524, 0.0], [-9.567, 5.524, 0.0], [0.0, 0.0, 46.706]], "sites_fractional": [["Ga", 0.0014, 0.4951, 0.6018], ["Ga", 0.1646, 0.8236, 0.5991], ["Ga", 0.9948, 0.993, 0.5978], ["Ga", 0.1653, 0.3319, 0.6016], ["Ga", 0.334, 0.6646, 0.598], ["Ga", 0.3254, 0.1525, 0.6043], ["Ga", 0.4982, 0.4969, 0.6032], ["Ga", 0.672, 0.8408, 0.6001], ["Ga", 0.5003, 0.0001, 0.5986], ["Ga", 0.672, 0.3317, 0.6011], ["Ga", 0.8318, 0.6622, 0.5988], ["Ga", 0.842, 0.1648, 0.6005], ["N", 0.1649, 0.6598, 0.5858], ["N", 0.3306, 0.995, 0.5868], ["N", 0.1671, 0.1636, 0.5889], ["N", 0.335, 0.496, 0.5867], ["N", 0.5007, 0.8325, 0.5864], ["N", 0.4969, 0.3257, 0.5905], ["N", 0.6639, 0.6658, 0.5883], ["N", 0.8347, 0.0, 0.5842], ["N", 0.6721, 0.1657, 0.5876], ["N", 0.8364, 0.4979, 0.5866], ["N", 0.0005, 0.8278, 0.5858], ["N", 0.0024, 0.3335, 0.5862], ["Ga", 0.1657, 0.6652, 0.5446], ["Ga", 0.3327, 0.9999, 0.545], ["Ga", 0.1676, 0.1671, 0.5459], ["Ga", 0.3335, 0.4989, 0.5453], ["Ga", 0.5004, 0.8332, 0.5447], ["Ga", 0.4991, 0.3321, 0.5466], ["Ga", 0.6655, 0.6665, 0.5456], ["Ga", 0.8332, 0.0004, 0.5438], ["Ga", 0.6685, 0.1671, 0.5454], ["Ga", 0.8345, 0.4996, 0.545], ["Ga", 0.0001, 0.8325, 0.5444], ["Ga", 0.0006, 0.3339, 0.5451], ["N", 0.0, 0.5, 0.5314], ["N", 0.1667, 0.8333, 0.5314], ["N", 0.0, 0.0, 0.5314], ["N", 0.1667, 0.3333, 0.5314], ["N", 0.3333, 0.6667, 0.5314], ["N", 0.3333, 0.1667, 0.5314], ["N", 0.5, 0.5, 0.5314], ["N", 0.6667, 0.8333, 0.5314], ["N", 0.5, 0.0, 0.5314], ["N", 0.6667, 0.3333, 0.5314], ["N", 0.8333, 0.6667, 0.5314], ["N", 0.8333, 0.1667, 0.5314], ["Ga", 0.0, 0.5, 0.4895], ["Ga", 0.1667, 0.8333, 0.4895], ["Ga", 0.0, 0.0, 0.4895], ["Ga", 0.1667, 0.3333, 0.4895], ["Ga", 0.3333, 0.6667, 0.4895], ["Ga", 0.3333, 0.1667, 0.4895], ["Ga", 0.5, 0.5, 0.4895], ["Ga", 0.6667, 0.8333, 0.4895], ["Ga", 0.5, 0.0, 0.4895], ["Ga", 0.6667, 0.3333, 0.4895], ["Ga", 0.8333, 0.6667, 0.4895], ["Ga", 0.8333, 0.1667, 0.4895], ["N", 0.1667, 0.6667, 0.4758], ["N", 0.3333, 1.0, 0.4758], ["N", 0.1667, 0.1667, 0.4758], ["N", 0.3333, 0.5, 0.4758], ["N", 0.5, 0.8333, 0.4758], ["N", 0.5, 0.3333, 0.4758], ["N", 0.6667, 0.6667, 0.4758], ["N", 0.8333, 1.0, 0.4758], ["N", 0.6667, 0.1667, 0.4758], ["N", 0.8333, 0.5, 0.4758], ["N", 0.0, 0.8333, 0.4758], ["N", 1.0, 0.3333, 0.4758], ["Ga", 0.1667, 0.6667, 0.4339], ["Ga", 0.3333, 1.0, 0.4339], ["Ga", 0.1667, 0.1667, 0.4339], ["Ga", 0.3333, 0.5, 0.4339], ["Ga", 0.5, 0.8333, 0.4339], ["Ga", 0.5, 0.3333, 0.4339], ["Ga", 0.6667, 0.6667, 0.4339], ["Ga", 0.8333, 1.0, 0.4339], ["Ga", 0.6667, 0.1667, 0.4339], ["Ga", 0.8333, 0.5, 0.4339], ["Ga", 0.0, 0.8333, 0.4339], ["Ga", 1.0, 0.3333, 0.4339], ["N", 0.0, 0.5, 0.4202], ["N", 0.1667, 0.8333, 0.4202], ["N", 0.0, 0.0, 0.4202], ["N", 0.1667, 0.3333, 0.4202], ["N", 0.3333, 0.6667, 0.4202], ["N", 0.3333, 0.1667, 0.4202], ["N", 0.5, 0.5, 0.4202], ["N", 0.6667, 0.8333, 0.4202], ["N", 0.5, 0.0, 0.4202], ["N", 0.6667, 0.3333, 0.4202], ["N", 0.8333, 0.6667, 0.4202], ["N", 0.8333, 0.1667, 0.4202], ["Ga", 0.0, 0.5, 0.3783], ["Ga", 0.1667, 0.8333, 0.3783], ["Ga", 0.0, 0.0, 0.3783], ["Ga", 0.1667, 0.3333, 0.3783], ["Ga", 0.3333, 0.6667, 0.3783], ["Ga", 0.3333, 0.1667, 0.3783], ["Ga", 0.5, 0.5, 0.3783], ["Ga", 0.6667, 0.8333, 0.3783], ["Ga", 0.5, 0.0, 0.3783], ["Ga", 0.6667, 0.3333, 0.3783], ["Ga", 0.8333, 0.6667, 0.3783], ["Ga", 0.8333, 0.1667, 0.3783], ["N", 0.1667, 0.6667, 0.3646], ["N", 0.3333, 1.0, 0.3646], ["N", 0.1667, 0.1667, 0.3646], ["N", 0.3333, 0.5, 0.3646], ["N", 0.5, 0.8333, 0.3646], ["N", 0.5, 0.3333, 0.3646], ["N", 0.6667, 0.6667, 0.3646], ["N", 0.8333, 1.0, 0.3646], ["N", 0.6667, 0.1667, 0.3646], ["N", 0.8333, 0.5, 0.3646], ["N", 0.0, 0.8333, 0.3646], ["N", 1.0, 0.3333, 0.3646], ["H", 0.3333, 1.0, 0.3428], ["H", 0.1667, 0.1667, 0.3428], ["H", 0.3333, 0.5, 0.3428], ["H", 0.5, 0.8333, 0.3428], ["H", 0.6667, 0.6667, 0.3428], ["H", 0.6667, 0.1667, 0.3428], ["H", 0.8333, 0.5, 0.3428], ["H", 0.0, 0.8333, 0.3428], ["H", 1.0, 0.3333, 0.3428], ["Ga", 0.9967, 0.4934, 0.9999], ["Ga", 0.1691, 0.8253, 0.0007], ["Ga", 0.0031, 0.993, 0.0013], ["Ga", 0.1714, 0.327, 0.0018], ["Ga", 0.33, 0.661, 0.0014], ["Ga", 0.3375, 0.161, 0.0013], ["Ga", 0.5007, 0.4988, 0.0004], ["Ga", 0.666, 0.8312, 0.9992], ["Ga", 0.502, 0.9984, 0.0015], ["Ga", 0.6672, 0.3403, 0.9984], ["Ga", 0.8371, 0.6622, 0.9982], ["Ga", 0.8346, 0.1624, 0.0018], ["N", 0.1626, 0.6578, 0.0145], ["N", 0.3331, 0.9934, 0.0142], ["N", 0.1694, 0.1603, 0.0145], ["N", 0.3349, 0.4973, 0.0146], ["N", 0.4967, 0.8288, 0.0142], ["N", 0.4995, 0.3312, 0.0137], ["N", 0.6706, 0.665, 0.0122], ["N", 0.837, 0.9961, 0.014], ["N", 0.6691, 0.1716, 0.0134], ["N", 0.8337, 0.4977, 0.014], ["N", 0.0015, 0.8263, 0.0139], ["N", 0.0042, 0.33, 0.0133], ["Ga", 0.166, 0.6655, 0.0559], ["Ga", 0.333, 0.9988, 0.056], ["Ga", 0.167, 0.1656, 0.0561], ["Ga", 0.3339, 0.5, 0.0561], ["Ga", 0.4997, 0.8327, 0.0558], ["Ga", 0.5005, 0.3333, 0.0556], ["Ga", 0.668, 0.667, 0.0548], ["Ga", 0.8338, 0.9991, 0.0557], ["Ga", 0.667, 0.1684, 0.0554], ["Ga", 0.8332, 0.4999, 0.0555], ["Ga", 0.9999, 0.8318, 0.0556], ["Ga", 0.0008, 0.3335, 0.0556], ["N", 0.0, 0.5, 0.0693], ["N", 0.1667, 0.8333, 0.0693], ["N", 0.0, 0.0, 0.0693], ["N", 0.1667, 0.3333, 0.0693], ["N", 0.3333, 0.6667, 0.0693], ["N", 0.3333, 0.1667, 0.0693], ["N", 0.5, 0.5, 0.0693], ["N", 0.6667, 0.8333, 0.0693], ["N", 0.5, 0.0, 0.0693], ["N", 0.6667, 0.3333, 0.0693], ["N", 0.8333, 0.6667, 0.0693], ["N", 0.8333, 0.1667, 0.0693], ["Ga", 0.0, 0.5, 0.1112], ["Ga", 0.1667, 0.8333, 0.1112], ["Ga", 0.0, 0.0, 0.1112], ["Ga", 0.1667, 0.3333, 0.1112], ["Ga", 0.3333, 0.6667, 0.1112], ["Ga", 0.3333, 0.1667, 0.1112], ["Ga", 0.5, 0.5, 0.1112], ["Ga", 0.6667, 0.8333, 0.1112], ["Ga", 0.5, 0.0, 0.1112], ["Ga", 0.6667, 0.3333, 0.1112], ["Ga", 0.8333, 0.6667, 0.1112], ["Ga", 0.8333, 0.1667, 0.1112], ["N", 0.1667, 0.6667, 0.1249], ["N", 0.3333, 1.0, 0.1249], ["N", 0.1667, 0.1667, 0.1249], ["N", 0.3333, 0.5, 0.1249], ["N", 0.5, 0.8333, 0.1249], ["N", 0.5, 0.3333, 0.1249], ["N", 0.6667, 0.6667, 0.1249], ["N", 0.8333, 1.0, 0.1249], ["N", 0.6667, 0.1667, 0.1249], ["N", 0.8333, 0.5, 0.1249], ["N", 0.0, 0.8333, 0.1249], ["N", 1.0, 0.3333, 0.1249], ["Ga", 0.1667, 0.6667, 0.1668], ["Ga", 0.3333, 1.0, 0.1668], ["Ga", 0.1667, 0.1667, 0.1668], ["Ga", 0.3333, 0.5, 0.1668], ["Ga", 0.5, 0.8333, 0.1668], ["Ga", 0.5, 0.3333, 0.1668], ["Ga", 0.6667, 0.6667, 0.1668], ["Ga", 0.8333, 1.0, 0.1668], ["Ga", 0.6667, 0.1667, 0.1668], ["Ga", 0.8333, 0.5, 0.1668], ["Ga", 0.0, 0.8333, 0.1668], ["Ga", 1.0, 0.3333, 0.1668], ["N", 0.0, 0.5, 0.1805], ["N", 0.1667, 0.8333, 0.1805], ["N", 0.0, 0.0, 0.1805], ["N", 0.1667, 0.3333, 0.1805], ["N", 0.3333, 0.6667, 0.1805], ["N", 0.3333, 0.1667, 0.1805], ["N", 0.5, 0.5, 0.1805], ["N", 0.6667, 0.8333, 0.1805], ["N", 0.5, 0.0, 0.1805], ["N", 0.6667, 0.3333, 0.1805], ["N", 0.8333, 0.6667, 0.1805], ["N", 0.8333, 0.1667, 0.1805], ["Ga", 0.0, 0.5, 0.2224], ["Ga", 0.1667, 0.8333, 0.2224], ["Ga", 0.0, 0.0, 0.2224], ["Ga", 0.1667, 0.3333, 0.2224], ["Ga", 0.3333, 0.6667, 0.2224], ["Ga", 0.3333, 0.1667, 0.2224], ["Ga", 0.5, 0.5, 0.2224], ["Ga", 0.6667, 0.8333, 0.2224], ["Ga", 0.5, 0.0, 0.2224], ["Ga", 0.6667, 0.3333, 0.2224], ["Ga", 0.8333, 0.6667, 0.2224], ["Ga", 0.8333, 0.1667, 0.2224], ["N", 0.1667, 0.6667, 0.2361], ["N", 0.3333, 1.0, 0.2361], ["N", 0.1667, 0.1667, 0.2361], ["N", 0.3333, 0.5, 0.2361], ["N", 0.5, 0.8333, 0.2361], ["N", 0.5, 0.3333, 0.2361], ["N", 0.6667, 0.6667, 0.2361], ["N", 0.8333, 1.0, 0.2361], ["N", 0.6667, 0.1667, 0.2361], ["N", 0.8333, 0.5, 0.2361], ["N", 0.0, 0.8333, 0.2361], ["N", 1.0, 0.3333, 0.2361], ["H", 0.3333, 1.0, 0.258], ["H", 0.1667, 0.1667, 0.258], ["H", 0.3333, 0.5, 0.258], ["H", 0.5, 0.8333, 0.258], ["H", 0.6667, 0.6667, 0.258], ["H", 0.6667, 0.1667, 0.258], ["H", 0.8333, 0.5, 0.258], ["H", 0.0, 0.8333, 0.258], ["H", 1.0, 0.3333, 0.258], ["Be", 0.5766, 0.4621, 0.9435], ["Al", 0.453, 0.0921, 0.8809], ["O", 0.5492, 0.1823, 0.6853], ["O", 0.8781, 0.0181, 0.684], ["O", 0.8799, 0.6696, 0.9589], ["O", 0.6542, 0.1082, 0.8219], ["O", 0.4777, 0.8139, 0.8204], ["Al", 0.7421, 0.9288, 0.892], ["O", 0.1068, 0.3719, 0.6957], ["Be", 0.905, 0.8023, 0.6497], ["Be", 0.5708, 0.9223, 0.6496], ["O", 0.8745, 0.5745, 0.903], ["Al", 0.5563, 0.9618, 0.8449], ["O", 0.3417, 0.5238, 0.9105], ["O", 0.0249, 0.4933, 0.6423], ["Al", 0.5186, 0.5922, 0.8954], ["Al", 0.0305, 0.8249, 0.9461], ["O", 0.5445, 0.9976, 0.772], ["O", 0.0725, 0.5255, 0.8694], ["Be", 0.3215, 0.24, 0.7613], ["Al", 0.7143, 0.2979, 0.675], ["Al", 0.1311, 0.3405, 0.7333], ["O", 0.6651, 0.8946, 0.8564], ["O", 0.2203, 0.5705, 0.7303], ["O", 0.6673, 0.4122, 0.9606], ["Al", 0.1251, 0.5815, 0.7607], ["Al", 0.8616, 0.5803, 0.7958], ["O", 0.807, 0.2406, 0.7774], ["O", 0.4641, 0.4991, 0.6422], ["O", 0.281, 0.6135, 0.9626], ["O", 0.5913, 0.5253, 0.7572], ["Al", 0.6922, 0.6984, 0.7747], ["Al", 0.5661, 0.7309, 0.8359], ["Al", 0.1583, 0.474, 0.8961], ["O", 0.4725, 0.6423, 0.7402], ["Be", 0.2774, 0.9292, 0.8508], ["O", 0.5524, 0.514, 0.7031], ["O", 0.1434, 0.7846, 0.6386], ["Be", 0.156, 0.648, 0.6501], ["O", 0.0907, 0.3972, 0.7662], ["Al", 0.9742, 0.2729, 0.7907], ["O", 0.9236, 0.6301, 0.8302], ["Be", 0.6112, 0.3985, 0.7691], ["O", 0.6711, 0.0191, 0.7185], ["O", 0.1788, 0.3663, 0.6407], ["Al", 0.7059, 0.5097, 0.7175], ["O", 0.9542, 0.4598, 0.9608], ["Be", 0.0426, 0.9912, 0.9013], ["O", 0.7168, 0.3642, 0.6393], ["O", 0.1572, 0.6349, 0.9153], ["O", 0.051, 0.3269, 0.9205], ["O", 0.1101, 0.7398, 0.7378], ["O", 0.6334, 0.1739, 0.8716], ["O", 0.6525, 0.8596, 0.9622], ["Be", 0.8231, 0.3753, 0.7627], ["Al", 0.0882, 0.0643, 0.8076], ["O", 0.2912, 0.079, 0.6437], ["O", 0.4992, 0.5743, 0.8569], ["O", 0.1586, 0.1434, 0.9124], ["Be", 0.0664, 0.2078, 0.8991], ["Be", 0.4496, 0.1033, 0.9462], ["O", 0.3624, 0.56, 0.6814], ["O", 0.9109, 0.1736, 0.6373], ["O", 0.6485, 0.7583, 0.9036], ["Al", 0.902, 0.0114, 0.7569], ["O", 0.0493, 0.8585, 0.9102], ["O", 0.9741, 0.1092, 0.7891], ["O", 0.2095, 0.3131, 0.9627], ["O", 0.7227, 0.4017, 0.7446], ["Be", 0.6697, 0.1131, 0.789], ["O", 0.1658, 0.1852, 0.8354], ["O", 0.5198, 0.0278, 0.9621], ["Be", 0.8593, 0.0162, 0.6495], ["O", 0.7802, 0.3164, 0.9219], ["O", 0.6213, 0.6495, 0.8103], ["Be", 0.2182, 0.5345, 0.6977], ["Al", 0.8313, 0.4926, 0.9391], ["Al", 0.4216, 0.0584, 0.6652], ["O", 0.9283, 0.0306, 0.8925], ["Be", 0.8177, 0.4962, 0.8458], ["O", 0.8245, 0.1534, 0.9622], ["Be", 0.318, 0.5039, 0.6477], ["O", 0.0556, 0.9878, 0.9629], ["O", 0.3124, 0.6511, 0.6375], ["Al", 0.3877, 0.1521, 0.8002], ["Be", 0.5457, 0.9678, 0.7397], ["O", 0.0381, 0.336, 0.8253], ["O", 0.4681, 0.2558, 0.7695], ["O", 0.2964, 0.3449, 0.7431], ["O", 0.1664, 0.7937, 0.9608], ["Be", 0.7795, 0.513, 0.6541], ["O", 0.6814, 0.7922, 0.7023], ["Al", 0.9687, 0.7699, 0.7435], ["Be", 0.0285, 0.7864, 0.8362], ["O", 0.2135, 0.6699, 0.6828], ["O", 0.6937, 0.9149, 0.6368], ["O", 0.0367, 0.9013, 0.8187], ["Be", 0.4754, 0.514, 0.6755], ["O", 0.4047, 0.8408, 0.7293], ["O", 0.1428, 0.3278, 0.8752], ["O", 0.4804, 0.5015, 0.9606], ["Al", 0.8423, 0.1293, 0.7052], ["Be", 0.372, 0.704, 0.6697], ["Al", 0.322, 0.4882, 0.9475], ["O", 0.2283, 0.1232, 0.783], ["Be", 0.1993, 0.6803, 0.9461], ["O", 0.7409, 0.8692, 0.7657], ["Al", 0.2472, 0.796, 0.7113], ["O", 0.5951, 0.4918, 0.9111], ["O", 0.8383, 0.3727, 0.8415], ["O", 0.3461, 0.1479, 0.9608], ["O", 0.6846, 0.4504, 0.8012], ["O", 0.3122, 0.0871, 0.8632], ["O", 0.9427, 0.9411, 0.635], ["O", 0.4996, 0.1367, 0.916], ["O", 0.5004, 0.0041, 0.6383], ["O", 0.2777, 0.938, 0.688], ["O", 0.8475, 0.2602, 0.6827], ["O", 0.9597, 0.1681, 0.7345], ["Al", 0.1947, 0.1525, 0.948], ["Be", 0.444, 0.4894, 0.7438], ["Be", 0.7147, 0.2289, 0.8439], ["Al", 0.1547, 0.9197, 0.6615], ["O", 0.6895, 0.04, 0.9114], ["Be", 0.668, 0.18, 0.9057], ["Be", 0.6129, 0.8832, 0.6997], ["O", 0.9899, 0.8467, 0.678], ["Be", 0.3029, 0.2018, 0.8472], ["O", 0.2884, 0.7066, 0.7762], ["Be", 0.3653, 0.6932, 0.7446], ["Al", 0.5772, 0.4788, 0.83], ["Be", 0.7222, 0.524, 0.891], ["Al", 0.4003, 0.8668, 0.7933], ["Be", 0.1198, 0.2873, 0.8445], ["O", 0.8222, 0.6523, 0.639], ["O", 0.9526, 0.5186, 0.775], ["Be", 0.9928, 0.4196, 0.8455], ["O", 0.4358, 0.2929, 0.8276], ["O", 0.1328, 0.7998, 0.8599], ["O", 0.5011, 0.8453, 0.6768], ["Be", 0.5704, 0.658, 0.7153], ["O", 0.7675, 0.4704, 0.6858], ["O", 0.8647, 0.7111, 0.7749], ["O", 0.9808, 0.9351, 0.7351], ["Al", 0.6622, 0.006, 0.948], ["Al", 0.9104, 0.303, 0.9402], ["O", 0.8308, 0.6885, 0.719], ["Al", 0.8693, 0.8619, 0.7026], ["O", 0.4106, 0.9295, 0.8656], ["Al", 0.0161, 0.3323, 0.6596], ["Al", 0.0613, 0.6708, 0.8881], ["O", 0.3518, 0.9809, 0.8118], ["O", 0.6897, 0.4928, 0.8591]]}, "structure_after_r2scan": {"lattice_angstrom": [[9.567, 5.524, 0.0], [-9.567, 5.524, 0.0], [0.0, 0.0, 46.706]], "sites_fractional": [["Ga", 0.999, 0.4964, 0.6014], ["Ga", 0.1624, 0.8256, 0.5991], ["Ga", 0.9924, 0.9946, 0.5979], ["Ga", 0.1628, 0.3332, 0.602], ["Ga", 0.3321, 0.666, 0.5979], ["Ga", 0.323, 0.1531, 0.6045], ["Ga", 0.4957, 0.4986, 0.6034], ["Ga", 0.67, 0.8427, 0.6004], ["Ga", 0.4983, 0.0018, 0.5989], ["Ga", 0.6694, 0.3332, 0.6011], ["Ga", 0.8299, 0.6642, 0.5989], ["Ga", 0.8397, 0.1664, 0.6005], ["N", 0.1631, 0.6618, 0.5857], ["N", 0.3287, 0.9963, 0.5868], ["N", 0.1652, 0.1649, 0.589], ["N", 0.3326, 0.4971, 0.5867], ["N", 0.499, 0.8344, 0.5864], ["N", 0.4943, 0.3269, 0.5906], ["N", 0.6618, 0.6673, 0.5883], ["N", 0.8327, 0.0018, 0.5841], ["N", 0.6701, 0.1675, 0.5876], ["N", 0.8342, 0.4997, 0.5866], ["N", 0.9984, 0.8296, 0.5857], ["N", 0.0009, 0.335, 0.5861], ["Ga", 0.1655, 0.6655, 0.5446], ["Ga", 0.3325, 0.0, 0.5451], ["Ga", 0.1674, 0.1674, 0.5461], ["Ga", 0.3333, 0.4989, 0.5454], ["Ga", 0.5003, 0.8336, 0.5449], ["Ga", 0.4986, 0.3322, 0.5468], ["Ga", 0.6651, 0.6667, 0.5458], ["Ga", 0.8329, 0.0005, 0.5439], ["Ga", 0.6682, 0.1673, 0.5455], ["Ga", 0.8343, 0.5, 0.5451], ["Ga", 0.9999, 0.8326, 0.5445], ["Ga", 0.0005, 0.334, 0.5451], ["N", 0.0, 0.5, 0.5314], ["N", 0.1667, 0.8333, 0.5314], ["N", 0.0, 0.0, 0.5314], ["N", 0.1667, 0.3333, 0.5314], ["N", 0.3333, 0.6667, 0.5314], ["N", 0.3333, 0.1667, 0.5314], ["N", 0.5, 0.5, 0.5314], ["N", 0.6667, 0.8333, 0.5314], ["N", 0.5, 0.0, 0.5314], ["N", 0.6667, 0.3333, 0.5314], ["N", 0.8333, 0.6667, 0.5314], ["N", 0.8333, 0.1667, 0.5314], ["Ga", 0.0, 0.5, 0.4895], ["Ga", 0.1667, 0.8333, 0.4895], ["Ga", 0.0, 0.0, 0.4895], ["Ga", 0.1667, 0.3333, 0.4895], ["Ga", 0.3333, 0.6667, 0.4895], ["Ga", 0.3333, 0.1667, 0.4895], ["Ga", 0.5, 0.5, 0.4895], ["Ga", 0.6667, 0.8333, 0.4895], ["Ga", 0.5, 0.0, 0.4895], ["Ga", 0.6667, 0.3333, 0.4895], ["Ga", 0.8333, 0.6667, 0.4895], ["Ga", 0.8333, 0.1667, 0.4895], ["N", 0.1667, 0.6667, 0.4758], ["N", 0.3333, 1.0, 0.4758], ["N", 0.1667, 0.1667, 0.4758], ["N", 0.3333, 0.5, 0.4758], ["N", 0.5, 0.8333, 0.4758], ["N", 0.5, 0.3333, 0.4758], ["N", 0.6667, 0.6667, 0.4758], ["N", 0.8333, 1.0, 0.4758], ["N", 0.6667, 0.1667, 0.4758], ["N", 0.8333, 0.5, 0.4758], ["N", 0.0, 0.8333, 0.4758], ["N", 1.0, 0.3333, 0.4758], ["Ga", 0.1667, 0.6667, 0.4339], ["Ga", 0.3333, 1.0, 0.4339], ["Ga", 0.1667, 0.1667, 0.4339], ["Ga", 0.3333, 0.5, 0.4339], ["Ga", 0.5, 0.8333, 0.4339], ["Ga", 0.5, 0.3333, 0.4339], ["Ga", 0.6667, 0.6667, 0.4339], ["Ga", 0.8333, 1.0, 0.4339], ["Ga", 0.6667, 0.1667, 0.4339], ["Ga", 0.8333, 0.5, 0.4339], ["Ga", 0.0, 0.8333, 0.4339], ["Ga", 1.0, 0.3333, 0.4339], ["N", 0.0, 0.5, 0.4202], ["N", 0.1667, 0.8333, 0.4202], ["N", 0.0, 0.0, 0.4202], ["N", 0.1667, 0.3333, 0.4202], ["N", 0.3333, 0.6667, 0.4202], ["N", 0.3333, 0.1667, 0.4202], ["N", 0.5, 0.5, 0.4202], ["N", 0.6667, 0.8333, 0.4202], ["N", 0.5, 0.0, 0.4202], ["N", 0.6667, 0.3333, 0.4202], ["N", 0.8333, 0.6667, 0.4202], ["N", 0.8333, 0.1667, 0.4202], ["Ga", 0.0, 0.5, 0.3783], ["Ga", 0.1667, 0.8333, 0.3783], ["Ga", 0.0, 0.0, 0.3783], ["Ga", 0.1667, 0.3333, 0.3783], ["Ga", 0.3333, 0.6667, 0.3783], ["Ga", 0.3333, 0.1667, 0.3783], ["Ga", 0.5, 0.5, 0.3783], ["Ga", 0.6667, 0.8333, 0.3783], ["Ga", 0.5, 0.0, 0.3783], ["Ga", 0.6667, 0.3333, 0.3783], ["Ga", 0.8333, 0.6667, 0.3783], ["Ga", 0.8333, 0.1667, 0.3783], ["N", 0.1667, 0.6667, 0.3646], ["N", 0.3333, 1.0, 0.3646], ["N", 0.1667, 0.1667, 0.3646], ["N", 0.3333, 0.5, 0.3646], ["N", 0.5, 0.8333, 0.3646], ["N", 0.5, 0.3333, 0.3646], ["N", 0.6667, 0.6667, 0.3646], ["N", 0.8333, 1.0, 0.3646], ["N", 0.6667, 0.1667, 0.3646], ["N", 0.8333, 0.5, 0.3646], ["N", 0.0, 0.8333, 0.3646], ["N", 1.0, 0.3333, 0.3646], ["H", 0.3333, 1.0, 0.3428], ["H", 0.1667, 0.1667, 0.3428], ["H", 0.3333, 0.5, 0.3428], ["H", 0.5, 0.8333, 0.3428], ["H", 0.6667, 0.6667, 0.3428], ["H", 0.6667, 0.1667, 0.3428], ["H", 0.8333, 0.5, 0.3428], ["H", 0.0, 0.8333, 0.3428], ["H", 1.0, 0.3333, 0.3428], ["Ga", 0.9972, 0.4991, 0.9999], ["Ga", 0.1691, 0.8305, 0.0005], ["Ga", 0.0037, 0.9989, 0.0013], ["Ga", 0.1718, 0.3324, 0.002], ["Ga", 0.3298, 0.6661, 0.0012], ["Ga", 0.3373, 0.1655, 0.0012], ["Ga", 0.5001, 0.5033, 0.0002], ["Ga", 0.6662, 0.8371, 0.9987], ["Ga", 0.5026, 0.0037, 0.0011], ["Ga", 0.6677, 0.3466, 0.998], ["Ga", 0.8376, 0.6678, 0.9981], ["Ga", 0.8351, 0.168, 0.0014], ["N", 0.1629, 0.6633, 0.0145], ["N", 0.3336, 0.9982, 0.0142], ["N", 0.1703, 0.1657, 0.0147], ["N", 0.335, 0.5025, 0.0147], ["N", 0.4968, 0.8336, 0.014], ["N", 0.4997, 0.336, 0.0136], ["N", 0.6707, 0.6702, 0.012], ["N", 0.8375, 0.0016, 0.0139], ["N", 0.6697, 0.1765, 0.0133], ["N", 0.8341, 0.5029, 0.014], ["N", 0.0022, 0.8318, 0.0139], ["N", 0.0045, 0.335, 0.0133], ["Ga", 0.1659, 0.6661, 0.0558], ["Ga", 0.3331, 0.9993, 0.0558], ["Ga", 0.1671, 0.1663, 0.0561], ["Ga", 0.334, 0.5007, 0.056], ["Ga", 0.4996, 0.8333, 0.0556], ["Ga", 0.5006, 0.3339, 0.0555], ["Ga", 0.6681, 0.6677, 0.0546], ["Ga", 0.8338, 0.9998, 0.0555], ["Ga", 0.667, 0.169, 0.0552], ["Ga", 0.8331, 0.5004, 0.0554], ["Ga", 0.9999, 0.8323, 0.0555], ["Ga", 0.0007, 0.334, 0.0555], ["N", 0.0, 0.5, 0.0693], ["N", 0.1667, 0.8333, 0.0693], ["N", 0.0, 0.0, 0.0693], ["N", 0.1667, 0.3333, 0.0693], ["N", 0.3333, 0.6667, 0.0693], ["N", 0.3333, 0.1667, 0.0693], ["N", 0.5, 0.5, 0.0693], ["N", 0.6667, 0.8333, 0.0693], ["N", 0.5, 0.0, 0.0693], ["N", 0.6667, 0.3333, 0.0693], ["N", 0.8333, 0.6667, 0.0693], ["N", 0.8333, 0.1667, 0.0693], ["Ga", 0.0, 0.5, 0.1112], ["Ga", 0.1667, 0.8333, 0.1112], ["Ga", 0.0, 0.0, 0.1112], ["Ga", 0.1667, 0.3333, 0.1112], ["Ga", 0.3333, 0.6667, 0.1112], ["Ga", 0.3333, 0.1667, 0.1112], ["Ga", 0.5, 0.5, 0.1112], ["Ga", 0.6667, 0.8333, 0.1112], ["Ga", 0.5, 0.0, 0.1112], ["Ga", 0.6667, 0.3333, 0.1112], ["Ga", 0.8333, 0.6667, 0.1112], ["Ga", 0.8333, 0.1667, 0.1112], ["N", 0.1667, 0.6667, 0.1249], ["N", 0.3333, 1.0, 0.1249], ["N", 0.1667, 0.1667, 0.1249], ["N", 0.3333, 0.5, 0.1249], ["N", 0.5, 0.8333, 0.1249], ["N", 0.5, 0.3333, 0.1249], ["N", 0.6667, 0.6667, 0.1249], ["N", 0.8333, 1.0, 0.1249], ["N", 0.6667, 0.1667, 0.1249], ["N", 0.8333, 0.5, 0.1249], ["N", 0.0, 0.8333, 0.1249], ["N", 1.0, 0.3333, 0.1249], ["Ga", 0.1667, 0.6667, 0.1668], ["Ga", 0.3333, 1.0, 0.1668], ["Ga", 0.1667, 0.1667, 0.1668], ["Ga", 0.3333, 0.5, 0.1668], ["Ga", 0.5, 0.8333, 0.1668], ["Ga", 0.5, 0.3333, 0.1668], ["Ga", 0.6667, 0.6667, 0.1668], ["Ga", 0.8333, 1.0, 0.1668], ["Ga", 0.6667, 0.1667, 0.1668], ["Ga", 0.8333, 0.5, 0.1668], ["Ga", 0.0, 0.8333, 0.1668], ["Ga", 1.0, 0.3333, 0.1668], ["N", 0.0, 0.5, 0.1805], ["N", 0.1667, 0.8333, 0.1805], ["N", 0.0, 0.0, 0.1805], ["N", 0.1667, 0.3333, 0.1805], ["N", 0.3333, 0.6667, 0.1805], ["N", 0.3333, 0.1667, 0.1805], ["N", 0.5, 0.5, 0.1805], ["N", 0.6667, 0.8333, 0.1805], ["N", 0.5, 0.0, 0.1805], ["N", 0.6667, 0.3333, 0.1805], ["N", 0.8333, 0.6667, 0.1805], ["N", 0.8333, 0.1667, 0.1805], ["Ga", 0.0, 0.5, 0.2224], ["Ga", 0.1667, 0.8333, 0.2224], ["Ga", 0.0, 0.0, 0.2224], ["Ga", 0.1667, 0.3333, 0.2224], ["Ga", 0.3333, 0.6667, 0.2224], ["Ga", 0.3333, 0.1667, 0.2224], ["Ga", 0.5, 0.5, 0.2224], ["Ga", 0.6667, 0.8333, 0.2224], ["Ga", 0.5, 0.0, 0.2224], ["Ga", 0.6667, 0.3333, 0.2224], ["Ga", 0.8333, 0.6667, 0.2224], ["Ga", 0.8333, 0.1667, 0.2224], ["N", 0.1667, 0.6667, 0.2361], ["N", 0.3333, 1.0, 0.2361], ["N", 0.1667, 0.1667, 0.2361], ["N", 0.3333, 0.5, 0.2361], ["N", 0.5, 0.8333, 0.2361], ["N", 0.5, 0.3333, 0.2361], ["N", 0.6667, 0.6667, 0.2361], ["N", 0.8333, 1.0, 0.2361], ["N", 0.6667, 0.1667, 0.2361], ["N", 0.8333, 0.5, 0.2361], ["N", 0.0, 0.8333, 0.2361], ["N", 1.0, 0.3333, 0.2361], ["H", 0.3333, 1.0, 0.258], ["H", 0.1667, 0.1667, 0.258], ["H", 0.3333, 0.5, 0.258], ["H", 0.5, 0.8333, 0.258], ["H", 0.6667, 0.6667, 0.258], ["H", 0.6667, 0.1667, 0.258], ["H", 0.8333, 0.5, 0.258], ["H", 0.0, 0.8333, 0.258], ["H", 1.0, 0.3333, 0.258], ["Be", 0.5775, 0.4753, 0.9437], ["Al", 0.4529, 0.112, 0.8812], ["O", 0.5433, 0.1882, 0.6854], ["O", 0.8722, 0.0238, 0.6838], ["O", 0.8819, 0.6814, 0.9588], ["O", 0.6504, 0.127, 0.8223], ["O", 0.4754, 0.8296, 0.8209], ["Al", 0.7444, 0.9485, 0.8916], ["O", 0.1028, 0.3818, 0.6965], ["Be", 0.9003, 0.8062, 0.6499], ["Be", 0.5666, 0.9262, 0.6499], ["O", 0.8782, 0.5914, 0.903], ["Al", 0.5559, 0.9787, 0.8449], ["O", 0.3429, 0.5383, 0.9106], ["O", 0.0203, 0.4963, 0.6418], ["Al", 0.5207, 0.6112, 0.8961], ["Al", 0.0315, 0.8371, 0.9458], ["O", 0.5398, 0.0142, 0.7726], ["O", 0.0759, 0.5437, 0.8687], ["Be", 0.3163, 0.2501, 0.762], ["Al", 0.7086, 0.3013, 0.6748], ["Al", 0.1188, 0.3389, 0.7333], ["O", 0.6671, 0.9144, 0.8562], ["O", 0.2155, 0.6028, 0.729], ["O", 0.6691, 0.4259, 0.9609], ["Al", 0.119, 0.5995, 0.7605], ["Al", 0.8591, 0.5961, 0.7968], ["O", 0.8031, 0.2563, 0.7776], ["O", 0.4596, 0.5031, 0.6423], ["O", 0.28, 0.6227, 0.9625], ["O", 0.5784, 0.5399, 0.7596], ["Al", 0.6878, 0.7117, 0.7764], ["Al", 0.565, 0.7481, 0.837], ["Al", 0.1602, 0.4917, 0.8957], ["O", 0.4591, 0.6492, 0.7395], ["Be", 0.2798, 0.9485, 0.8502], ["O", 0.5544, 0.5247, 0.7025], ["O", 0.1371, 0.787, 0.6384], ["Be", 0.1493, 0.6511, 0.6496], ["O", 0.0839, 0.412, 0.7641], ["Al", 0.9723, 0.291, 0.79], ["O", 0.9228, 0.6479, 0.831], ["Be", 0.6048, 0.4151, 0.77], ["O", 0.6641, 0.0286, 0.7185], ["O", 0.1744, 0.37, 0.6409], ["Al", 0.7054, 0.5187, 0.7163], ["O", 0.9555, 0.4722, 0.9609], ["Be", 0.0438, 0.0103, 0.9015], ["O", 0.7126, 0.3678, 0.6392], ["O", 0.1603, 0.6515, 0.9149], ["O", 0.0557, 0.3458, 0.9208], ["O", 0.1034, 0.7523, 0.7386], ["O", 0.6335, 0.199, 0.8722], ["O", 0.6546, 0.8733, 0.9622], ["Be", 0.8174, 0.3914, 0.7633], ["Al", 0.0823, 0.0795, 0.8082], ["O", 0.2863, 0.0792, 0.6438], ["O", 0.4981, 0.5921, 0.8579], ["O", 0.1612, 0.162, 0.9124], ["Be", 0.0686, 0.2262, 0.8991], ["Be", 0.4493, 0.1137, 0.9463], ["O", 0.3568, 0.5645, 0.6813], ["O", 0.9076, 0.1777, 0.6373], ["O", 0.6489, 0.7786, 0.9036], ["Al", 0.8931, 0.0204, 0.7577], ["O", 0.0496, 0.8779, 0.9103], ["O", 0.9705, 0.1259, 0.7889], ["O", 0.2082, 0.3215, 0.9629], ["O", 0.7164, 0.4176, 0.7452], ["Be", 0.6657, 0.1304, 0.7895], ["O", 0.1636, 0.2025, 0.8354], ["O", 0.5209, 0.039, 0.962], ["Be", 0.854, 0.0203, 0.6495], ["O", 0.7833, 0.333, 0.922], ["O", 0.6209, 0.6663, 0.812], ["Be", 0.214, 0.5437, 0.6981], ["Al", 0.8333, 0.5067, 0.939], ["Al", 0.4161, 0.0591, 0.666], ["O", 0.9305, 0.0508, 0.8925], ["Be", 0.8181, 0.5137, 0.8467], ["O", 0.826, 0.166, 0.9619], ["Be", 0.3141, 0.5078, 0.6479], ["O", 0.0558, 0.9986, 0.963], ["O", 0.3095, 0.6542, 0.637], ["Al", 0.3837, 0.1676, 0.8012], ["Be", 0.5415, 0.9845, 0.7401], ["O", 0.0405, 0.3572, 0.8243], ["O", 0.4636, 0.2694, 0.7703], ["O", 0.2875, 0.3541, 0.7443], ["O", 0.1667, 0.8044, 0.9606], ["Be", 0.7791, 0.5173, 0.6539], ["O", 0.6743, 0.8008, 0.7039], ["Al", 0.9618, 0.7808, 0.744], ["Be", 0.0262, 0.8052, 0.837], ["O", 0.2082, 0.6752, 0.6815], ["O", 0.6887, 0.9192, 0.6367], ["O", 0.0238, 0.9164, 0.8201], ["Be", 0.4723, 0.5206, 0.6757], ["O", 0.4046, 0.8569, 0.7294], ["O", 0.1414, 0.3446, 0.8749], ["O", 0.4774, 0.5099, 0.9606], ["Al", 0.8341, 0.1334, 0.705], ["Be", 0.3657, 0.708, 0.6693], ["Al", 0.3183, 0.4959, 0.9472], ["O", 0.2232, 0.1348, 0.7839], ["Be", 0.2018, 0.6932, 0.9458], ["O", 0.7325, 0.8803, 0.7668], ["Al", 0.2397, 0.7921, 0.7122], ["O", 0.5993, 0.5122, 0.9117], ["O", 0.8394, 0.3906, 0.8418], ["O", 0.3448, 0.1563, 0.9609], ["O", 0.682, 0.4664, 0.8019], ["O", 0.3124, 0.1066, 0.8634], ["O", 0.9345, 0.9424, 0.6347], ["O", 0.5, 0.1529, 0.9164], ["O", 0.4978, 0.0097, 0.6386], ["O", 0.2724, 0.9376, 0.6884], ["O", 0.843, 0.265, 0.6823], ["O", 0.9503, 0.1732, 0.7343], ["Al", 0.1946, 0.1629, 0.948], ["Be", 0.4303, 0.5015, 0.7472], ["Be", 0.7124, 0.2489, 0.8442], ["Al", 0.1501, 0.9204, 0.6622], ["O", 0.6905, 0.0577, 0.9111], ["Be", 0.6683, 0.1988, 0.9058], ["Be", 0.5993, 0.8864, 0.7014], ["O", 0.9846, 0.8533, 0.678], ["Be", 0.3011, 0.2217, 0.8479], ["O", 0.2843, 0.7215, 0.7766], ["Be", 0.3621, 0.7104, 0.745], ["Al", 0.5758, 0.4956, 0.8309], ["Be", 0.7254, 0.543, 0.8914], ["Al", 0.396, 0.8814, 0.7939], ["Be", 0.1188, 0.3058, 0.844], ["O", 0.8191, 0.6561, 0.639], ["O", 0.948, 0.5328, 0.7759], ["Be", 0.9943, 0.4383, 0.8449], ["O", 0.4328, 0.3118, 0.8279], ["O", 0.1348, 0.8186, 0.8598], ["O", 0.4944, 0.8489, 0.6767], ["Be", 0.5657, 0.6629, 0.7164], ["O", 0.7682, 0.4755, 0.6856], ["O", 0.8589, 0.7238, 0.7754], ["O", 0.9707, 0.9439, 0.7356], ["Al", 0.6637, 0.0187, 0.9475], ["Al", 0.9121, 0.3168, 0.94], ["O", 0.8274, 0.6969, 0.719], ["Al", 0.8622, 0.8692, 0.7028], ["O", 0.413, 0.9498, 0.866], ["Al", 0.0116, 0.337, 0.6598], ["Al", 0.0644, 0.6863, 0.8873], ["O", 0.3458, 0.9945, 0.8129], ["O", 0.6897, 0.5099, 0.8597]]}, "definitions": "The barrier for holes is the channel's valence edge less the insulator's, and that for electrons is the insulator's conduction edge less the channel's. By our own rule, the glass's valence edge passes over one filled level for every 20 anions, which in oxides usually puts it 0.2 to 0.7 eV under the highest, and with nitrogen can put it further. Its conduction edge passes over up to as many empty levels that are spread over fewer than ten atoms.", "run_times": ["r²SCAN and HSE06 on the channel's crystal (4 atoms): 11 s on 16 vCPUs (Intel Xeon).", "melt, quench and vibrations of the glass with PET-MAD, 6 runs (135 atoms): 2,128 to 3,064 s each on 4 vCPUs (AMD EPYC).", "r²SCAN relaxation of the glass in the DFT code, 6 runs (135 atoms): 170 to 282 s each on 16 vCPUs (AMD EPYC, Intel Xeon).", "levels of the glass in the DFT code, once with HSE06 and twice with dielectric-dependent PBE0, 6 runs (135 atoms): 142 to 281 s each on 16 vCPUs (AMD EPYC, Intel Xeon).", "melt and quench of the insulator on the channel with PET-MAD, 10 runs (321 atoms): 1,097 to 2,917 s each on 16 vCPUs (AMD EPYC, Intel Xeon).", "r²SCAN relaxation of the stack in the DFT code, 10 runs (411 atoms): 335 to 774 s each on 16 vCPUs (AMD EPYC, Intel Xeon)."]}